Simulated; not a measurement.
{"formula": "Zr3GeO8", "space_group": "I-42m", "property": "point defect", "of": {"defect": "Al on Zr's site", "site": ["Zr", "4d", 0, 0.5, 0.25]}, "method": {"name": "r²SCAN supercell at one k-point, searched from several starting structures in PBEsol, corrected for its size, and set against HSE06's band edges, with the energies of the states that are stable or nearly so from a larger supercell of 144 atoms", "program": "VASP 6.6.1, with our DFT code for the band edges and the permittivity, and pydefect 0.10.1 for the correction", "known_error": "Twenty-four acceptors' levels were 0.26 eV from measured ones on average, and mostly too deep; formation energies were 0.5 eV off for Schottky and Frenkel pairs, nearly all in halides, and a like calculation of neutral oxygen vacancies was 0.8 eV off; those tests had no larger supercell, with which 21 acceptors' error fell from 0.22 to 0.16 eV."}, "notes": ["Only the nearest neighbours are listed, so longer bonds may be left out. An element's sites are numbered in the order in which the structure lists them. HSE06 often makes so wide a gap too narrow, by a few tenths of an eV or, in the widest, by over 2 eV, so levels may lie further from one edge or both than is given, and one just inside the true gap may be missed. The edges' error also passes into the formation energies of charged states, and of those with a shallow or localised carrier.", "The remaining notes are on the crystal's structure and ground state.", "The gap in r²SCAN is typically 20 to 30% too narrow, by our tests."], "caution": "Some of these results are doubtful; see the notes after them.", "values": {"host_band_gap_eV": 5.72, "stable_charges": [2, -1], "further_charges_may_be_stable": true, "transition_levels": [{"charges": "+2/-1", "above_valence_band_eV": 0.95, "below_conduction_band_eV": 4.78}], "formation_energy_with_fermi_level_at_valence_band_top_eV": {"+2": 0.46, "+1": 1.45, "-1": 3.3}, "formation_energy_with_fermi_level_in_mid_gap_eV": 0.44, "growth_for_these_energies": {"favours_the_defect": "most", "chemical_potentials_from_elements_at_0_K_eV": {"Al": -6.62, "Zr": -9.03}, "in_equilibrium_with": ["O₂ gas at 1000 K and 1 bar", "solid ZrGeO₄ from the Materials Project", "solid Al₂O₃ from the Materials Project"]}, "unpaired_electrons": {"+2": 1, "-1": 0}}, "structure": {"cell": {"a": 5.015, "c": 10.493}, "sites": [["Zr", "2a", 0, 0, 0], ["Zr", "4d", 0, 0.5, 0.25], ["Ge", "2b", 0, 0, 0.5], ["O", "8i", 0.1961, 0.1961, 0.1598], ["O", "8i", 0.2132, 0.2132, 0.4113]], "relaxed_in": "r²SCAN", "starting_structure": "a measured one from the Crystallography Open Database"}, "ground_state": {"method": "r²SCAN", "program": "our DFT code", "energy_above_hull_meV_per_atom": 2, "magnetic_order": "none"}, "notes_on_the_results": {"notes": ["Charges from +3 to −1 were calculated, in a supercell of 60 atoms whose images lie 9.5 Å apart. There, at one mean-value k-point, away from Γ, VASP relaxed 36 defect structures with PBEsol, and then, with r²SCAN, the best at each charge that the defect held. A relaxation stops, often at its first step in the second functional, once it is predicted to gain under 4 meV more in the first or 8 meV in the second, and that gain is counted. One that runs out of steps may have up to 50 meV left. The size correction (after Kumagai and Oba) uses a static permittivity of 16 to 27 by axis. Each of two sites of Zr had its own search through the charges. The numbers here are for the site Zr2, on which the defect costs least in r²SCAN, to within 0.05 eV, at a charge of +2.", "Aligned by the mean electrostatic potential, HSE06's valence-band top lies 0.74 eV below r²SCAN's, and its conduction-band bottom 0.39 eV above r²SCAN's, whose gap is 4.60 eV with the supercell's settings. Unless it is said below, a deep level stays put while those edges move, so its depth changes by that edge's shift.", "With r²SCAN, VASP also relaxed the states that are stable or nearly so in a larger supercell, of 144 atoms whose images lie 11.9 Å apart, and corrected them likewise. That changed their energies by +0.29 eV at +2, +0.11 eV at +1, +0.10 eV at 0 with the hole trapped and +0.21 eV at −1. The results include those changes, while the structures, the relaxation that follows a capture and any other state's energy are the first cell's. Counting from the valence-band top, the first cell alone gave (+2/−1) at 0.98 eV. A still larger cell might move the formation energy by up to as much again, either way.", "The level (+2/−1) takes more than one electron at once, but there the charge +1 lies 0.05 eV higher and 0 lies 0.01 eV higher with its hole self-trapped (and its self-interaction taken out), so near that a negative U isn't shown.", "At a charge of −1, it has 4 O at 1.82 Å, where Zr had 8 O at 2.05 to 2.47 Å. At a charge of +2, with one unpaired electron and 84% of the atoms' spin on two O, it has 5 O at 1.80 to 2.03 Å, where Zr had 8 O at 2.05 to 2.47 Å, and lies 0.6 Å off the site, and one O atom has moved 1.0 Å towards the defect's site.", "These energies put the crystal 2 meV per atom above its competing phases of other formulas, which is within the functional's error, so it is taken as level with them, which narrows the chemical potentials' range or fixes them.", "The following capture's numbers are only for information, and aren't settled, since one of its two states is never stable. At a charge of 0 the defect can capture an electron from the conduction-band bottom, which frees 4.79 eV. The atoms then move, by 2.5 amu^½ Å in mass-weighted distance, and give 1.25 eV to phonons, so the emission peaks at 3.54 eV. Of that relaxation, 0.40 eV is the correction for the cell's size, mostly for the ions' polarisation beyond it. The motion and its forces are only those within the cell. By the forces that set off that motion, the phonons' mean energy is 50 meV, and so the Huang–Rhys factor is 25. That makes the band 0.59 eV wide at half its height in the cold, and 0.68 eV at 300 K. The two states' parabolas cross 2.5 eV up, which is the classical barrier to capture without light. Any error in HSE06's gap passes into these energies. This capture is at the level (0/−1), 0.94 eV above the valence-band top and 4.79 eV below the conduction-band bottom. That isn't among the levels above, since the state at a charge of 0 misses being stable by 0.01 eV where it comes nearest. In that state the hole traps itself. 72% of its orbital is on one O, with 6% on another O nearby. The first O's bond to Al, of 1.82 Å, lengthens by 0.07 Å, and its 2 bonds to Zr, of 2.08 to 2.23 Å, lengthen by between 0.16 and 0.21 Å.", "The levels on the other site are only for information, and are from r²SCAN's energies in the first supercell, counted from HSE06's valence-band top. On Zr1 it costs 1.93 eV more in mid-gap, and has (+1/−1) at 1.19 eV.", "These further numbers aren't settled. A state at a charge of +3 isn't counted, since this method can't put a further, loosely held hole on the same footing as the trapped first one. If it is counted, then by r²SCAN's own states, at +3, +2, +1 and −1, without the trapped one, (+3/+2) lies 0.81 eV above the valence-band top.", "With the Fermi level at the valence-band top, the formation energy is 2.37 eV at a charge of 0. By these runs that charge is never stable.", "O₂ is taken as no richer than at 1000 K and 1 bar, and all else is at 0 K. With the Fermi level less than 2.42 eV below the conduction-band bottom its energy is below zero, so it would form until it had pushed the Fermi level back."]}, "run_times": {"this_property": ["Our DFT code, r²SCAN single point (12 atoms, 75 k-points): 4 s on 4 vCPUs (AMD EPYC 9R45).", "Our DFT code, HSE06 single point with band energies (12 atoms, 75 k-points, bands at 6 k-points): 53 s on 16 vCPUs (AMD EPYC).", "Our DFT code, r²SCAN single point with band energies (12 atoms, 147 k-points, bands at 4 k-points): 10 s on 4 vCPUs (Intel Xeon 6975P-C).", "Our DFT code, r²SCAN DFPT Γ-point phonons, permittivity and Born charges with their ground state (12 atoms, 75 k-points, 75-point k-mesh for the density and further k-points of its own for the field's response): 77 s on 4 vCPUs (Intel Xeon Platinum 8488C).", "pydefect, finite-size charge corrections, 50 runs: 2 to 3 s each on 4 vCPUs, summing to 1.7 min.", "Its runs, timed or not, include those on the perfect crystal, and any on an element, but not those behind its hull of competing phases."]}}